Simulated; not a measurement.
{"formula": "KPtSn3", "space_group": "I4mm", "property": "optical response and colour of a metal", "method": {"name": "r²SCAN", "program": "dft", "known_error": "In our tests on 21 metals, its reflectance near 633 nm missed the measured one by 4 percentage points in the median, but by 19 to 28 in copper, TiN and AuAl₂, and in an earlier test by 38 in VN."}, "notes": ["The spectrum is that of independent particles, without local fields or spin–orbit coupling. The free electrons' damping isn't calculated, but taken as 0.1 eV. The transitions between bands are smeared by 0.1 eV, and their lifetimes, which would smooth peaks and dips, are left out.", "A reflectance is a flat surface's at normal incidence, and the colour is that of its mirror reflection in daylight. They and ε are means over polarisations. The film is free-standing and has that mean ε, and the sunlight is AM1.5G. The sphere is far smaller than the wavelength, and a value for a range is a mean over photon energy. The dip is the lowest clear local minimum from 390 to 750 nm, and its place is only rough.", "The lowest plasmon is taken as the first energy at which ε₁ rises through zero with an ε₂ under 2, or under 5 if that zero is sharp. The strongest peak of energy loss can lie far higher. Over 8 eV ε₁ often grazes zero, so the plasmon can be many eV wide, and another zero could have counted. Its energy hasn't been tested against measurement."], "values": {"unscreened_plasma_energy_of_free_electrons_eV": 4.21, "least_unscreened_plasma_energy_over_polarisations_eV": 3.99, "polarisation_of_plasmon_and_onset": "none, as they are those of the mean ε", "lowest_plasmon_eV": 12.12, "interband_onset_eV": null, "reflectance_percent": {"450 nm": 50, "550 nm": 47, "633 nm": 59, "650 nm": 60}, "permittivity_at_633_nm": {"ε1": -6.0, "ε2": 13}, "dip_in_reflectance": {"wavelength_nm": 540, "reflectance_percent": 47}, "interband_ε2": {"0.5 eV": 59, "0.75 eV": 53, "1 eV": 32, "1.25 eV": 18, "1.5 eV": 17, "2 eV": 12, "3 eV": 13, "5 eV": 4.9}, "plasmonic_quality_−ε1/ε2_at_633_nm": 0.45, "colour_CIELAB": {"L*": 76, "a*": 7, "b*": 0, "C*": 7}, "sunlight_absorbed_by_an_opaque_piece_percent": 39, "daylight_through_a_10_nm_film_percent": 35, "width_of_hyperbolic_range_eV": 0.0, "absorption_of_a_small_sphere_in_water_um2_per_um3": {"400 to 700 nm": 19, "700 to 1350 nm": 5.7}, "mean_interband_ε2_from_800_to_2500_nm": 34}, "structure": {"cell": {"a": 4.882, "c": 11.265}, "sites": [["K", "2a", 0, 0, 0], ["Pt", "2a", 0, 0, 0.3548], ["Sn", "2a", 0, 0, 0.5877], ["Sn", "4b", 0, 0.5, 0.2542]], "relaxed_in": "r²SCAN", "starting_structure": "a calculated one from the Alexandria database"}, "ground_state": {"method": "r²SCAN", "program": "dft", "energy_above_hull_meV_per_atom": 17, "magnetic_order": "none"}, "notes_on_the_results": {"notes": ["The free electrons' plasma energy is 4.21 eV (4.3 across c and 4.0 along c). The mean ε₁ first rises through zero at 2.23 eV, but with an ε₂ of 11 that is too damped to count as a plasmon. The lowest zero that is sharp, or has little loss, is the plasmon at 12.12 eV.", "Up to 8 eV, the mean ε₂ of the transitions between bands has a local peak of 14 at 2.6 eV. It is already over 1 at 0.3 eV, the lowest energy that is looked at, so no onset is given. A clear window, in which it stays under 1 just above the plasmon, is looked for only where the plasmon lies under 5 eV.", "At 633 nm, by axis, ε is −8.1 + 13i across c and −1.7 + 15i along c. Depending on the polarisation, it reflects 62% across c and 51% along c, a contrast of 11 points.", "The absorption of a small sphere of it in water has no strong, clear peak between 0.5 and 5 eV, but rises to 109 μm² per μm³ by 5 eV. The sphere's plasmon needs ε₁ near −3.5 and a small ε₂.", "From 1.03 eV to 1.78 eV, ε₁ is negative for one polarisation and positive for another, and that is the widest of several such stretches. But to count as hyperbolic it has to be larger in size than ε₂ in both, and no such range is 0.05 eV wide. Within that stretch it comes nearest at 1.36 eV, where ε is −18 + 17i across c and 7.0 + 19i along c."]}, "run_times": {"this_property": ["r²SCAN single point with independent-particle optics (5 atoms, 512 k-points, 79 bands, k·p interpolation between the k-points): 80 s on 4 vCPUs (Intel Xeon)."]}}